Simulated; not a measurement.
{"formula": "Ca2NCl", "space_group": "R-3m", "property": "Seebeck coefficient against doping and temperature", "of": {"carriers": "electrons"}, "method": {"name": "Boltzmann equation at a constant relaxation time, on HSE06's bands with spin–orbit coupling, as our own script fitted them to its levels and r²SCAN's", "program": "Our DFT code and BoltzTraP2 26.3.1", "known_error": "In our only tests with gaps over 1 eV in r²SCAN, on three oxides and TiCoSb, whose gaps reach 2.2 eV, it fell short of all 14 measured coefficients, typically by a third."}, "notes": ["BoltzTraP2 interpolated the bands from 224 k-points that symmetry leaves distinct, and misses further points near the edges by about 1 meV.", "Each mass is that of one parabolic band with as many electrons and the same conductivity or Seebeck coefficient.", "The values without an axis are for grains of all orientations side by side.", "While one sign of carrier conducts, the coefficient depends on how the relaxation time changes with energy, and not on its length. The second set of values has scattering in proportion to the density of states, which in doped crystals missed measurements by more, nearly always falling short, and sometimes had the wrong sign.", "The highest power factor is sought among the dopings of 10¹⁷ to 10²¹ per cm³ that give the coefficient the carriers' own sign, and leave the Fermi level within 0.5 eV of the gap.", "Doping only moves the Fermi level in the static crystal's bands, which is crude at 10²¹ per cm³. Phonon drag and polarons are left out, and whether the crystal can be so doped or so heated isn't calculated.", "The remaining notes are on the crystal's structure and ground state.", "The gap in r²SCAN is typically 20 to 30% too narrow, by our tests."], "values": {"net_doping_per_cm3": [1e+18, 1e+19, 1e+20, 1e+21], "seebeck_coefficient_microvolt_per_K": {"300 K": [-530, -334, -152, -41], "600 K": [-621, -423, -231, -79], "900 K": [-674, -476, -281, -112]}, "seebeck_coefficient_with_scattering_by_density_of_states_microvolt_per_K": {"300 K": [-481, -286, -114, -23], "600 K": [-572, -375, -186, -48], "900 K": [-624, -426, -233, -72]}, "seebeck_coefficient_by_axis_microvolt_per_K": {"a": {"300 K": [-530, -334, -152, -41], "600 K": [-621, -423, -231, -79], "900 K": [-675, -477, -282, -113]}, "c": {"300 K": [-530, -334, -152, -40], "600 K": [-621, -423, -231, -78], "900 K": [-674, -476, -280, -111]}}, "conductivity_over_relaxation_time_1e18_per_ohm_m_s": {"300 K": [0.05, 0.5, 4.9, 45], "600 K": [0.048, 0.48, 4.8, 45], "900 K": [0.047, 0.47, 4.6, 44]}, "conductivity_over_relaxation_time_by_axis_1e18_per_ohm_m_s": {"a": {"300 K": [0.05, 0.5, 4.9, 45], "600 K": [0.048, 0.48, 4.8, 45], "900 K": [0.047, 0.47, 4.7, 44]}, "c": {"300 K": [0.049, 0.49, 4.9, 45], "600 K": [0.048, 0.48, 4.8, 44], "900 K": [0.046, 0.46, 4.6, 43]}}, "fermi_level_above_the_conduction_band_bottom_eV": {"300 K": [-0.1, -0.03, 0.05, 0.26], "600 K": [-0.24, -0.12, 0.01, 0.25], "900 K": [-0.42, -0.24, -0.05, 0.23]}, "conductivity_mass_in_electron_masses": {"300 K": [0.57, 0.57, 0.58, 0.62], "600 K": [0.58, 0.59, 0.59, 0.63], "900 K": [0.6, 0.6, 0.61, 0.65]}, "seebeck_mass_in_electron_masses": {"300 K": [1.3, 1.3, 1.3, 1.4], "600 K": [1.3, 1.3, 1.3, 1.4], "900 K": [1.4, 1.4, 1.4, 1.4]}, "highest_power_factor_over_relaxation_time_1e10_W_per_m_K2_s": {"300 K": 11, "600 K": 31, "900 K": 56}, "doping_at_that_power_factor_per_cm3": {"300 K": 1e+20, "600 K": 4e+20, "900 K": 7e+20}, "seebeck_coefficient_at_that_power_factor_microvolt_per_K": {"300 K": -129, "600 K": -135, "900 K": -138}, "gap_of_these_bands_eV": 3.5}, "structure": {"cell": {"a": 3.647, "c": 19.728}, "sites": [["Ca", "6c", 0, 0, 0.2713], ["N", "3a", 0, 0, 0], ["Cl", "3b", 0, 0, 0.5]], "relaxed_in": "r²SCAN", "starting_structure": "a calculated one from the Materials Project"}, "ground_state": {"method": "r²SCAN", "program": "our DFT code", "energy_above_hull_meV_per_atom": 0, "magnetic_order": "none"}, "notes_on_the_results": {"notes": ["The bands are r²SCAN's, corrected by a fit to HSE06's own levels at 58 k-points. Near the edges the fit misses a point that is left out of it by about 2 meV, on average.", "The bands have a gap of 3.50 eV, against a gap of 2.71 eV in r²SCAN with spin–orbit coupling.", "Within 0.3 eV of their bottom, the conduction bands have minima at the zone-boundary point k = (0, 0.5, 1) (3 valleys). Here k is in the reciprocal axes of the conventional cell. Valleys with a barrier of under 15 meV between them count as one.", "The remaining notes are on the crystal's structure and ground state.", "An estimate puts this formula's other structure higher. It rests on a stored DFT result in ABINIT's r²SCAN, shifted by a fit to the scale of our DFT code's r²SCAN. Only the shift depends on a structure that a learned potential relaxed."]}, "run_times": {"this_property": ["Our DFT code, r²SCAN+SOC single point with band energies, 5 runs (4 atoms, 196 k-points): from 7 s (bands at 10 k-points) to 22 s (bands at 98 k-points) on 4 vCPUs (AMD EPYC), summing to 66 s.", "Gaussian-process model of a hybrid's correction to the bands, 3 runs: 1 to 2 s each on 4 vCPUs (AMD EPYC), summing to 4 s.", "Our DFT code, HSE06+SOC single point with band energies, 2 runs (4 atoms, 64 k-points, light settings): 21 s (bands at 28 k-points) and 21 s (bands at 20 k-points) on 16 vCPUs (AMD EPYC).", "BoltzTraP2, band interpolation and Boltzmann transport (4 atoms, 4 bands, 224 irreducible k-points): 6 s on 4 vCPUs (AMD EPYC).", "BoltzTraP2, band interpolation and search for valleys (4 atoms, 4 bands, 224 irreducible k-points): 4 s on 4 vCPUs (AMD EPYC).", "Together these used 17 vCPU-minutes."]}}